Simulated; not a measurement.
{"formula": "La3CuAu3", "space_group": "Imm2", "property": "Mössbauer parameters", "of": {"nucleus": "197Au"}, "method": {"name": "r²SCAN", "program": "dft", "known_error": "Those of linear gold(I) were 11 to 38% too small, and those of square-planar gold(III) up to 1.9 mm/s off, most of all where the measured one is near zero."}, "notes": ["Spin–orbit coupling is left out, which can move the gradients at and beside Au. In our tests it moved some heavy elements' by next to nothing, and Bi's in Bi₂Se₃ by over half.", "Where the asymmetry is near 1, the signs and Vzz's axis say little.", "The line was fitted to shifts from −1.47 to +2.45 mm/s, so one outside that range may be further off."], "structure": {"cell": {"a": 4.002, "b": 4.571, "c": 19.759}, "sites": [["La", "2a", 0, 0, 0], ["La", "2a", 0, 0, 0.3607], ["La", "2b", 0, 0.5, 0.1785], ["Cu", "2b", 0, 0.5, 0.6119], ["Au", "2a", 0, 0, 0.5384], ["Au", "2a", 0, 0, 0.8331], ["Au", "2b", 0, 0.5, 0.7394]], "relaxed_in": "r²SCAN", "starting_structure": "a calculated one from the Alexandria database"}, "values": {"sites": {"Au1": {"isomer_shift_mm_per_s": null, "quadrupole_splitting_mm_per_s": 3.54, "Vzz_1e21_V_per_m2": 33.0, "asymmetry": 0.25, "Vzz_axis": "along a"}, "Au2": {"isomer_shift_mm_per_s": null, "quadrupole_splitting_mm_per_s": 3.39, "Vzz_1e21_V_per_m2": 27.9, "asymmetry": 0.97}, "Au3": {"isomer_shift_mm_per_s": null, "quadrupole_splitting_mm_per_s": 2.74, "Vzz_1e21_V_per_m2": 25.5, "asymmetry": 0.27, "Vzz_axis": "along a"}}}, "ground_state": {"method": "r²SCAN", "program": "dft", "energy_above_hull_meV_per_atom": 32, "magnetic_order": "none"}, "notes_on_the_results": {"notes": ["The parameters are for atoms at rest. Velocities are for the γ ray of 77.3 keV. The splitting has the sign of eQVzz, for the ground level's tabulated quadrupole moment Q of +547 mb (Stone, IAEA, INDC(NDS)-0833, 2021). A site's number counts its element's sites in the structure's order.", "At Au1 the isomer shift comes out as +6.65 mm/s.", "At Au2 the isomer shift comes out as +6.95 mm/s.", "At Au2 the asymmetry is so near 1 that the quadrupole splitting and Vzz have no sign.", "At Au3 the isomer shift comes out as +6.48 mm/s.", "By Löwdin's projections in the DFT code, Au1's d orbitals hold 9.58 electrons, and dxy + dx²−y² − (dxz + dyz)/2 − dz² is −0.01, with z along the axis of Vzz; Au2's d orbitals hold 9.57 electrons, and dxy + dx²−y² − (dxz + dyz)/2 − dz² is −0.01, with z along the axis of Vzz; Au3's d orbitals hold 9.61 electrons, and dxy + dx²−y² − (dxz + dyz)/2 − dz² is 0.00, with z along the axis of Vzz. These counts move charge from anions to cations, so they compare only between sites with like neighbours, and to about 0.03 electron. A positive imbalance makes Vzz more positive, but uneven p orbitals, which aren't counted, often outweigh it.", "The isomer shift is against a source in Pt, from the density at the nucleus by a straight line that is fitted to the measured shifts of 12 sites. It misses those by nearly a fifth of their range, so the shift isn't given as a value."]}, "run_times": {"this_property": ["r²SCAN single point with electric field gradients (7 atoms, 2,160 k-points): 3.9 min on 4 vCPUs (Intel Xeon).", "r²SCAN single point with electric field gradients on a coarser k-mesh as a check (7 atoms, 1,024 k-points): 50 s on 4 vCPUs (Intel Xeon).", "r²SCAN single point (7 atoms, 480 k-points): 45 s on 4 vCPUs (AMD EPYC).", "Together these used 22 vCPU-minutes."]}}